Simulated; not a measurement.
{"material": "amorphous Si₃₆Ge₈Se₅₆", "nominal_atomic_percent": {"Ge": 8.0, "Se": 56.0, "Si": 36.0}, "how_its_cells_were_made": "A learned potential (a NEP) cooled 6 melts of about 100 atoms (starting temperature 1200 K) at 0.7 K/ps, under 0.3 GPa, and another, PET-MAD, annealed them. VASP, in r²SCAN+rVV10 without spin, then relaxed each glass's atoms and volume at 0 K. The melts were cooled under a load, which was chosen to bring six trial glasses near their measured densities. So fast a quench leaves more disorder than a real glass has, and the composition may really crystallise or unmix.", "cell": "Number 5 of 6. One cell's values scatter about the glass's.", "atoms_in_the_cell": {"Ge": 8, "Se": 56, "Si": 36}, "structure": {"method": "A learned potential's quench, last relaxed in r²SCAN+rVV10 by our DFT code.", "cubic_cell_side_angstrom": 14.187, "positions_angstrom": {"Ge": [[10.75, 8.41, 12.03], [13.35, 0.24, 2.43], [2.17, 1.34, 7.94], [1.98, 1.2, 5.42], [4.95, 4.04, 4.67], [2.45, 13.32, 4.08], [2.06, 3.44, 2.09], [11.27, 10.93, 5.34]], "Se": [[5.46, 4.89, 9.72], [4.18, 5.72, 6.34], [6.78, 11.81, 13.03], [9.84, 2.93, 14.12], [8.0, 13.62, 1.91], [2.94, 6.43, 13.86], [3.6, 9.6, 4.62], [3.59, 10.43, 11.32], [6.56, 1.24, 13.22], [6.84, 0.28, 5.15], [12.69, 3.94, 2.17], [1.73, 4.32, 8.78], [3.65, 1.93, 0.87], [6.35, 4.68, 13.74], [12.98, 5.62, 13.05], [0.1, 2.15, 13.37], [10.26, 8.65, 4.73], [8.19, 0.05, 9.01], [7.28, 10.64, 4.32], [0.99, 4.7, 5.07], [5.43, 8.27, 8.0], [10.34, 1.2, 4.15], [1.76, 7.82, 7.1], [12.39, 8.22, 8.05], [4.79, 5.81, 2.86], [4.6, 12.87, 2.76], [8.59, 3.39, 10.37], [6.33, 8.06, 11.41], [4.51, 2.18, 7.63], [6.67, 11.45, 9.43], [9.56, 6.35, 11.71], [1.19, 7.26, 2.57], [3.4, 3.14, 11.76], [0.51, 10.22, 9.9], [8.99, 8.97, 8.75], [1.3, 13.22, 2.03], [12.31, 4.89, 9.47], [11.24, 0.79, 11.35], [13.94, 12.96, 7.44], [13.7, 1.26, 4.8], [0.52, 13.88, 10.89], [11.19, 11.82, 9.65], [4.32, 13.88, 10.62], [5.21, 9.48, 1.1], [12.46, 9.01, 1.13], [11.31, 1.68, 7.84], [13.61, 10.73, 4.34], [2.79, 7.35, 10.68], [0.16, 11.19, 13.07], [11.59, 4.52, 5.51], [8.74, 8.9, 1.27], [8.31, 3.16, 6.79], [10.43, 11.76, 13.64], [4.3, 12.0, 7.09], [7.25, 3.03, 2.54], [10.66, 11.77, 3.05]], "Si": [[10.26, 2.84, 11.83], [1.72, 8.17, 0.54], [9.89, 10.11, 10.54], [9.32, 10.01, 3.24], [13.39, 6.91, 9.67], [8.85, 11.74, 11.94], [0.42, 11.06, 6.28], [13.33, 3.58, 4.33], [2.63, 11.42, 5.6], [4.03, 10.61, 2.64], [2.66, 3.21, 4.35], [9.19, 2.06, 8.59], [2.79, 5.74, 1.87], [0.03, 2.34, 1.5], [3.0, 10.14, 0.71], [11.39, 4.92, 11.56], [3.04, 13.3, 8.51], [2.44, 13.7, 12.14], [2.44, 11.48, 13.05], [6.87, 9.16, 9.48], [8.15, 1.11, 3.45], [4.92, 7.08, 9.89], [6.82, 12.74, 3.65], [5.02, 2.92, 13.31], [10.38, 2.63, 5.96], [7.62, 2.88, 0.26], [1.04, 12.34, 9.24], [13.01, 7.64, 11.93], [5.37, 11.81, 11.24], [9.72, 13.41, 10.51], [3.94, 4.33, 8.06], [0.19, 9.33, 7.8], [10.53, 9.5, 14.17], [14.01, 8.96, 13.61], [1.47, 6.57, 8.99], [2.3, 1.65, 13.15]]}}, "density": {"method": "The volume that VASP's r²SCAN+rVV10 gave after the learned potential's quench.", "known_error": "It was about 4% under the measured density in 32 chalcogenide glasses and films.", "g_per_cm3": 3.5}, "thermal_conductivity": {"method": "Calculated by the harmonic theory of Allen and Feldman, in r²SCAN+rVV10 without spin, by our plane-wave PAW DFT code. That relaxed the cell's atoms again at its volume, to 0.003 eV/Å, and found its force constants by perturbation theory, at 300 eV and Γ. They were interpolated to 4×4×4 wavevectors, with the long-ranged forces of the Born charges. A mode's diffusivity sums its couplings to the others by the heat flux, and we gave that sum's delta function a Gaussian's standard deviation of 0.53 meV, which is four spacings of the lower half of the modes. The modes have Bose–Einstein statistics, and the structure is frozen at every temperature. Anharmonicity, the long free paths of sound waves, any electrons' heat and a film's interfaces are left out.", "known_error": "It usually reads low, and it failed its check on changes. For about 35 chalcogenide glasses and films at room temperature, it gave a median of about 0.75 of the measured value, and 0.6 to 1.15 for eight in ten. Most bulk selenides read about 0.7, as did Ge₂Sb₂Te₅, the best-measured film, while one laboratory's films and two Te-rich glasses mostly read high. It followed the changes among bulk Ge–Ga–Se glasses, but among like tellurides it did worse than assuming none. Other temperatures are unchecked, and many such glasses soften or crystallise below 600 K.", "at_300_k_w_per_m_k": 0.184, "along_x_y_and_z_at_300_k_w_per_m_k": [0.186, 0.185, 0.181], "by_temperature_w_per_m_k": {"100 K": 0.15, "150 K": 0.166, "200 K": 0.175, "250 K": 0.181, "300 K": 0.184, "400 K": 0.188, "500 K": 0.19, "600 K": 0.191}}, "dielectric_response": {"method": "Perturbation theory in r²SCAN+rVV10 by our DFT code, on one shifted k-point, with the ions' part from the harmonic modes at Γ. One soft mode can dominate that part in a cell.", "known_error": "These weren't checked against measurements, and defect levels in a quenched cell's gap can inflate them. In 99 chalcogenide cells the electronic constant was a median 6% above that of a method in VASP, and the static one 9%.", "electronic_dielectric_constant": 6.1, "static_dielectric_constant": 7.95, "mean_born_charges_e": {"Ge": 0.94, "Se": -1.28, "Si": 1.78}}, "run_times": ["r²SCAN+rVV10 relaxation, perturbation theory with a field and Allen–Feldman sums in our DFT code (100 atoms): 707 s on 16 vCPUs (AMD EPYC)."]}